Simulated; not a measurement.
{"formula": "KSi2P3", "space_group": "C2/c", "property": "point defect", "of": {"defect": "P on Si's site", "site": ["Si", "8f", 0.2191, 0.4376, 0.6265]}, "method": {"name": "r²SCAN supercell at one k-point, searched from several starting structures in PBEsol, corrected for its size, and set against HSE06's band edges", "program": "VASP 6.6.1, with our DFT code for the band edges and the permittivity, and pydefect 0.10.1 for the correction", "known_error": "This sort of defect wasn't checked systematically, but donors' levels deeper than 0.1 eV were 0.4 eV from measured ones on average, and anion vacancies' 0.6 eV; formation energies were 0.5 eV off for Schottky and Frenkel pairs, nearly all in halides, and a like calculation of neutral oxygen vacancies was 0.8 eV off."}, "notes": ["The remaining notes are on the crystal's structure and ground state.", "The gap in r²SCAN is typically 20 to 30% too narrow, by our tests."], "caution": "Some of these results are doubtful; see the notes after them.", "structure": {"cell": {"a": 10.17, "b": 10.169, "c": 21.15, "beta": 96.91}, "sites": [["K", "8f", 0.0791, 0.1877, 0.0678], ["K", "8f", 0.1703, 0.4371, 0.432], ["Si", "4e", 0, 0.0605, 0.25], ["Si", "4e", 0, 0.5643, 0.25], ["Si", "8f", 0.0311, 0.1876, 0.874], ["Si", "8f", 0.2191, 0.4376, 0.6265], ["Si", "8f", 0.2481, 0.1876, 0.75], ["P", "8f", 0.0786, 0.3129, 0.5637], ["P", "8f", 0.1019, 0.4306, 0.185], ["P", "8f", 0.1155, 0.0554, 0.6838], ["P", "8f", 0.1345, 0.1942, 0.3151], ["P", "8f", 0.1487, 0.3197, 0.8162], ["P", "8f", 0.1719, 0.0624, 0.9364]], "relaxed_in": "r²SCAN", "starting_structure": "a measured one from the Crystallography Open Database"}, "values": {"host_band_gap_eV": 1.68, "stable_charges": [1, 0], "transition_levels": [{"charges": "+1/0", "above_valence_band_eV": 1.6, "below_conduction_band_eV": 0.08, "kind": "probably a shallow donor"}], "formation_energy_with_fermi_level_at_valence_band_top_eV": {"+1": -0.56, "0": 1.04}, "formation_energy_with_fermi_level_in_mid_gap_eV": 0.28, "growth_for_these_energies": {"favours_the_defect": "most", "chemical_potentials_from_elements_at_0_K_eV": {"P": -0.04, "Si": -0.43}, "in_equilibrium_with": ["solid KP₁₅ from the Materials Project", "solid K₃P₁₁ from the Materials Project"]}, "opposite_growth": {"chemical_potentials_from_elements_at_0_K_eV": {"P": -0.56, "Si": 0.0}, "in_equilibrium_with": ["elemental Si", "solid K₂SiP₂ from the Materials Project"], "adds_to_formation_energy_eV": 0.95}, "unpaired_electrons": {"+1": 0, "0": 1}}, "ground_state": {"method": "r²SCAN", "program": "our DFT code", "energy_above_hull_meV_per_atom": 0, "magnetic_order": "none"}, "notes_on_the_results": {"notes": ["Charges from +1 to −1 were calculated, in a supercell of 96 atoms whose images lie 10.2 Å apart. There, at one mean-value k-point, away from Γ, VASP relaxed twelve defect structures with PBEsol, and then, with r²SCAN, the best at each charge that the defect held. A relaxation stops, often at its first step in the second functional, once it is predicted to gain under 4 meV more in the first or 8 meV in the second, and that gain is counted. One that runs out of steps may have up to 50 meV left. The size correction (after Kumagai and Oba) uses a static permittivity of 8.9 to 11.3 by axis. Of three sites it is on the one that is lowest at a charge of +1, by 0.36 and 0.36 eV in PBEsol. Its other charges were started only there, and on another site its levels may differ. Of the five sites that Si has, only three were calculated.", "Aligned by the mean electrostatic potential, HSE06's valence-band top lies 0.31 eV below r²SCAN's, and its conduction-band bottom 0.13 eV above r²SCAN's, whose gap is 1.24 eV with the supercell's settings. Unless it is said below, a deep level stays put while those edges move, so its depth changes by that edge's shift.", "At a charge of 0 the electron has a wide orbital made of the band's own states, so that electron's energy is counted from the conduction-band bottom, and moves with it from r²SCAN to HSE06.", "At a charge of +1, it has 4 P at 2.16 to 2.21 Å, where Si had 4 P at 2.23 to 2.26 Å. At a charge of 0, with one unpaired electron, it has 4 P at 2.17 to 2.21 Å, where Si had 4 P at 2.23 to 2.26 Å.", "With the Fermi level at the valence-band top, the formation energy is 3.03 eV at a charge of −1. By these runs that charge is never stable, and in a larger cell the defect may not keep it.", "With the Fermi level less than 0.56 eV above the valence-band top its energy is below zero, so it would form until it had pushed the Fermi level back.", "The level (+1/0) is probably shallow, since nearly all of its depth is the correction for the cell's size. Only the nearest neighbours are listed, so longer bonds may be left out."]}, "run_times": {"this_property": ["Our DFT code, r²SCAN single point (48 atoms, 15 k-points): 9 s on 16 vCPUs (AMD EPYC).", "Our DFT code, HSE06 single point with band energies (48 atoms, 9 k-points, bands at 1 k-point): 3.2 min on 32 vCPUs (Intel Xeon).", "Our DFT code, r²SCAN single point with band energies (48 atoms, 18 k-points, bands at 4 k-points): 28 s on 4 vCPUs (Intel Xeon 6975P-C).", "Our DFT code, r²SCAN DFPT Γ-point phonons, permittivity and Born charges with their ground state (48 atoms, 24 k-points, further k-points of its own for the field's response): 5.1 min on 16 vCPUs (AMD EPYC).", "pydefect, finite-size charge corrections, 12 runs: 2 to 3 s each on 4 vCPUs (AMD EPYC), summing to 27 s.", "Its runs, timed or not, include those on the perfect crystal, and any on an element, but not those behind its hull of competing phases."]}}